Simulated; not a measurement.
{"series": "Wet etching by water, with 3 further water molecules: Ge–GeH₃, with F or GeH₃ on the centre", "what_changes": "the number of GeH₃ groups on the centre", "about": "These values are gathered from the members' own records, and the series may have further members that aren't given here. A pair of members is compared in the methods that have both. The methods disagree on it if two put it in opposite orders, each by more than any stated margin, and it's otherwise too close to tell if one is within that margin. Signs are counted likewise. A percentage is null where the mean size is within the margin. Agreement between methods doesn't show that they're right.", "quantities": [{"quantity": "the free-energy barrier at 25 °C, in kJ/mol, as the largest rise from the separate reactants, their complex or an intermediate", "methods_and_checks": ["Each cluster is a free molecule, whose name gives the bond that breaks after a dash, or as atoms 1 and 2 of its SMILES, and one step's rate isn't a film's etch rate. The functionals' values are def2-TZVPD single points by PySCF 2.15.1, in SMD water unless another continuum is named, on B3LYP-D4's structures, which a learned potential proposed, and with B3LYP-D4's vibrations. Any CCSD(T) is Psi4 1.11's DLPNO, with MP2's correction to the basis limit and ωB97M-V's solvation. The separate reactants are the cluster alone, and the etchant with its waters, each at 1 mol/L but for water, which is pure. Every method's barrier is along the path whose top is the lowest found by ωB97M-V, though it may start from a minimum beside that path, and every method's highest free energy is on that same path, which needn't be the lowest by the other methods. These calculations missed their check against measurements. ωB97M-V's barriers are 13 kJ/mol (17%) off on average for molecules in water, and order 49 of 53 clearly different pairs rightly, but its differences are about as far off as the measured ones are large. Against films' etch rates it's 27 kJ/mol (30%) off for Si, Ge and their compounds, and 44 (54%) too low for metals' oxides. It orders only 24 of 35 clear pairs of films rightly, and wrongly makes nitride faster than silica in dilute HF, and Ge slower than Si in H₂O₂."], "members": [{"member": "GeF₃–GeH₃", "note": "Associative.", "ωB97M-V": 189.7, "PBE0-D3(BJ)": 186.6, "r²SCAN-D4": 165.2, "LC-ωPBE-D3(BJ)": 198.1, "ωB97M-V in C-PCM": 195.4}, {"member": "Ge(GeH₃)F₂–GeH₃", "note": "Direct.", "ωB97M-V": 143.7, "PBE0-D3(BJ)": 140.4, "r²SCAN-D4": 133.4, "LC-ωPBE-D3(BJ)": 158.7, "ωB97M-V in C-PCM": 152.3}, {"member": "Ge(GeH₃)₂F–GeH₃", "note": "Direct. Its record lists a doubt.", "ωB97M-V": 151.5, "PBE0-D3(BJ)": 149.4, "r²SCAN-D4": 146.2, "LC-ωPBE-D3(BJ)": 165.3, "ωB97M-V in C-PCM": 162.6}, {"member": "Ge(GeH₃)₃–GeH₃", "note": "Direct. Its record lists a doubt.", "ωB97M-V": 184.3, "PBE0-D3(BJ)": 187.8, "r²SCAN-D4": 183.1, "LC-ωPBE-D3(BJ)": 199.2, "ωB97M-V in C-PCM": 217.4}], "agreement": {"margin": 4.0, "all methods": {"on_each_member's_sign": {"agree": 4, "disagree": 0}, "on_each_pair's_order": {"agree": 5, "disagree": 1}}, "PBE0-D3(BJ) against ωB97M-V": {"on_each_member's_sign": {"agree": 4, "disagree": 0}, "on_each_pair's_order": {"agree": 5, "disagree": 0, "too_close_to_tell": 1}, "mean_difference": -1.25, "mean_absolute_difference_as_percent_of_the_mean_size": 1.8, "mean_absolute_difference_in_changes_between_members_as_percent_of_their_mean_size": 12.5}, "r²SCAN-D4 against ωB97M-V": {"on_each_member's_sign": {"agree": 4, "disagree": 0}, "on_each_pair's_order": {"agree": 5, "disagree": 1}, "mean_difference": -10.3, "mean_absolute_difference_as_percent_of_the_mean_size": 6.2, "mean_absolute_difference_in_changes_between_members_as_percent_of_their_mean_size": 43.9}, "LC-ωPBE-D3(BJ) against ωB97M-V": {"on_each_member's_sign": {"agree": 4, "disagree": 0}, "on_each_pair's_order": {"agree": 5, "disagree": 0, "too_close_to_tell": 1}, "mean_difference": 13.0, "mean_absolute_difference_as_percent_of_the_mean_size": 7.8, "mean_absolute_difference_in_changes_between_members_as_percent_of_their_mean_size": 12.2}, "ωB97M-V in C-PCM against ωB97M-V": {"on_each_member's_sign": {"agree": 4, "disagree": 0}, "on_each_pair's_order": {"agree": 5, "disagree": 1}, "mean_difference": 14.6, "mean_absolute_difference_as_percent_of_the_mean_size": 8.7, "mean_absolute_difference_in_changes_between_members_as_percent_of_their_mean_size": 49.6}}}, {"quantity": "the path's highest free energy above the separate reactants at 25 °C, in kJ/mol", "methods_and_checks": ["Each cluster is a free molecule, whose name gives the bond that breaks after a dash, or as atoms 1 and 2 of its SMILES, and one step's rate isn't a film's etch rate. The functionals' values are def2-TZVPD single points by PySCF 2.15.1, in SMD water unless another continuum is named, on B3LYP-D4's structures, which a learned potential proposed, and with B3LYP-D4's vibrations. Any CCSD(T) is Psi4 1.11's DLPNO, with MP2's correction to the basis limit and ωB97M-V's solvation. The separate reactants are the cluster alone, and the etchant with its waters, each at 1 mol/L but for water, which is pure. Every method's barrier is along the path whose top is the lowest found by ωB97M-V, though it may start from a minimum beside that path, and every method's highest free energy is on that same path, which needn't be the lowest by the other methods. These calculations missed their check against measurements. ωB97M-V's barriers are 13 kJ/mol (17%) off on average for molecules in water, and order 49 of 53 clearly different pairs rightly, but its differences are about as far off as the measured ones are large. Against films' etch rates it's 27 kJ/mol (30%) off for Si, Ge and their compounds, and 44 (54%) too low for metals' oxides. It orders only 24 of 35 clear pairs of films rightly, and wrongly makes nitride faster than silica in dilute HF, and Ge slower than Si in H₂O₂."], "members": [{"member": "GeF₃–GeH₃", "ωB97M-V": 189.7, "PBE0-D3(BJ)": 186.6, "r²SCAN-D4": 165.2, "LC-ωPBE-D3(BJ)": 198.1, "ωB97M-V in C-PCM": 195.4}, {"member": "Ge(GeH₃)F₂–GeH₃", "ωB97M-V": 143.7, "PBE0-D3(BJ)": 140.4, "r²SCAN-D4": 133.4, "LC-ωPBE-D3(BJ)": 158.7, "ωB97M-V in C-PCM": 152.3}, {"member": "Ge(GeH₃)₂F–GeH₃", "ωB97M-V": 151.5, "PBE0-D3(BJ)": 149.4, "r²SCAN-D4": 146.2, "LC-ωPBE-D3(BJ)": 165.3, "ωB97M-V in C-PCM": 162.6}, {"member": "Ge(GeH₃)₃–GeH₃", "ωB97M-V": 184.3, "PBE0-D3(BJ)": 187.8, "r²SCAN-D4": 183.1, "LC-ωPBE-D3(BJ)": 199.2, "ωB97M-V in C-PCM": 217.4}], "agreement": {"margin": 4.0, "all methods": {"on_each_member's_sign": {"agree": 4, "disagree": 0}, "on_each_pair's_order": {"agree": 5, "disagree": 1}}, "PBE0-D3(BJ) against ωB97M-V": {"on_each_member's_sign": {"agree": 4, "disagree": 0}, "on_each_pair's_order": {"agree": 5, "disagree": 0, "too_close_to_tell": 1}, "mean_difference": -1.25, "mean_absolute_difference_as_percent_of_the_mean_size": 1.8, "mean_absolute_difference_in_changes_between_members_as_percent_of_their_mean_size": 12.5}, "r²SCAN-D4 against ωB97M-V": {"on_each_member's_sign": {"agree": 4, "disagree": 0}, "on_each_pair's_order": {"agree": 5, "disagree": 1}, "mean_difference": -10.3, "mean_absolute_difference_as_percent_of_the_mean_size": 6.2, "mean_absolute_difference_in_changes_between_members_as_percent_of_their_mean_size": 43.9}, "LC-ωPBE-D3(BJ) against ωB97M-V": {"on_each_member's_sign": {"agree": 4, "disagree": 0}, "on_each_pair's_order": {"agree": 5, "disagree": 0, "too_close_to_tell": 1}, "mean_difference": 13.0, "mean_absolute_difference_as_percent_of_the_mean_size": 7.8, "mean_absolute_difference_in_changes_between_members_as_percent_of_their_mean_size": 12.2}, "ωB97M-V in C-PCM against ωB97M-V": {"on_each_member's_sign": {"agree": 4, "disagree": 0}, "on_each_pair's_order": {"agree": 5, "disagree": 1}, "mean_difference": 14.6, "mean_absolute_difference_as_percent_of_the_mean_size": 8.7, "mean_absolute_difference_in_changes_between_members_as_percent_of_their_mean_size": 49.6}}}, {"quantity": "the free energy of the whole reaction with the neutral reagent, between separate molecules with no explicit water at 25 °C, in kJ/mol", "methods_and_checks": ["Each cluster is a free molecule, whose name gives the bond that breaks after a dash, or as atoms 1 and 2 of its SMILES, and one step's rate isn't a film's etch rate. The functionals' values are def2-TZVPD single points by PySCF 2.15.1, in SMD water unless another continuum is named, on B3LYP-D4's structures, which a learned potential proposed, and with B3LYP-D4's vibrations. Any CCSD(T) is Psi4 1.11's DLPNO, with MP2's correction to the basis limit and ωB97M-V's solvation. The separate reactants are the cluster alone, and the etchant with its waters, each at 1 mol/L but for water, which is pure.", "Against eight measured equilibria, ωB97M-V's net reactions are 28 kJ/mol (109%) too favourable for the four in which HF replaces a borate's OH, and 6 (47%) off on average for the rest."], "members": [{"member": "GeF₃–GeH₃", "ωB97M-V": 29.9, "PBE0-D3(BJ)": 35.8, "r²SCAN-D4": 23.6, "LC-ωPBE-D3(BJ)": 27.6, "CCSD(T)": 28.1, "ωB97M-V in C-PCM": 16.8}, {"member": "Ge(GeH₃)F₂–GeH₃", "ωB97M-V": -24.4, "PBE0-D3(BJ)": -12.7, "r²SCAN-D4": -24.2, "LC-ωPBE-D3(BJ)": -21.0, "CCSD(T)": -20.1, "ωB97M-V in C-PCM": -26.5}, {"member": "Ge(GeH₃)₂F–GeH₃", "ωB97M-V": -13.1, "PBE0-D3(BJ)": -0.2, "r²SCAN-D4": -12.2, "LC-ωPBE-D3(BJ)": -7.8, "CCSD(T)": -6.3, "ωB97M-V in C-PCM": -13.5}, {"member": "Ge(GeH₃)₃–GeH₃", "ωB97M-V": 22.0, "PBE0-D3(BJ)": 34.6, "r²SCAN-D4": 22.4, "LC-ωPBE-D3(BJ)": 29.0, "ωB97M-V in C-PCM": 23.1}], "agreement": {"margin": 4.0, "all methods": {"on_each_member's_sign": {"agree": 3, "disagree": 0, "too_close_to_tell": 1}, "on_each_pair's_order": {"agree": 5, "disagree": 1}}, "PBE0-D3(BJ) against ωB97M-V": {"on_each_member's_sign": {"agree": 3, "disagree": 0, "too_close_to_tell": 1}, "on_each_pair's_order": {"agree": 5, "disagree": 0, "too_close_to_tell": 1}, "mean_difference": 10.8, "mean_absolute_difference_as_percent_of_the_mean_size": 48.2, "mean_absolute_difference_in_changes_between_members_as_percent_of_their_mean_size": 11.1}, "r²SCAN-D4 against ωB97M-V": {"on_each_member's_sign": {"agree": 4, "disagree": 0}, "on_each_pair's_order": {"agree": 5, "disagree": 0, "too_close_to_tell": 1}, "mean_difference": -1.2, "mean_absolute_difference_as_percent_of_the_mean_size": 8.7, "mean_absolute_difference_in_changes_between_members_as_percent_of_their_mean_size": 11.0}, "LC-ωPBE-D3(BJ) against ωB97M-V": {"on_each_member's_sign": {"agree": 4, "disagree": 0}, "on_each_pair's_order": {"agree": 5, "disagree": 0, "too_close_to_tell": 1}, "mean_difference": 3.35, "mean_absolute_difference_as_percent_of_the_mean_size": 20.1, "mean_absolute_difference_in_changes_between_members_as_percent_of_their_mean_size": 15.1}, "ωB97M-V in C-PCM against ωB97M-V": {"on_each_member's_sign": {"agree": 4, "disagree": 0}, "on_each_pair's_order": {"agree": 5, "disagree": 1}, "mean_difference": -3.62, "mean_absolute_difference_as_percent_of_the_mean_size": 18.7, "mean_absolute_difference_in_changes_between_members_as_percent_of_their_mean_size": 22.4}, "CCSD(T) against ωB97M-V": {"on_each_member's_sign": {"agree": 3, "disagree": 0}, "on_each_pair's_order": {"agree": 3, "disagree": 0}, "mean_difference": 3.1, "mean_absolute_difference_as_percent_of_the_mean_size": 19.1, "mean_absolute_difference_in_changes_between_members_as_percent_of_their_mean_size": 15.8}}}]}